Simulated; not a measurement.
{"material": "amorphous B₂Sr₂O₅ on InAs", "family": "amorphous insulators on silicon, germanium and other cubic channels", "design": {"channel": "InAs", "host": "B", "guest": "Sr", "share": 0.5, "nitrogen": 0}, "what": "one periodic stack of amorphous B₂Sr₂O₅ and InAs(001), with two interfaces", "formula": "In48Sr38As40B38O107", "method": "A stack is periodic, with two abrupt interfaces on InAs(001), and has no native oxide, interlayer, hydrogen or fixed charge. Both of the channel's faces end in In. The insulator has just enough extra anions to take the electrons of the faces' cut bonds. The insulator was melted and quenched between the faces by the learned potential PET-MAD, with every mass set to 25 u, under restraints that keep the channel whole, its back bonds free of anions, the anions apart and the film unpolarised. Then r²SCAN relaxed it for up to about eight steps at one k-point, with the channel's inner planes held, and lined up the two sides by the potentials at their atoms. The insulator's edges are medians over 6 cells of the glass alone, which PET-MAD quenched and r²SCAN relaxed. They are from PBE0 with 1/ε∞ of exact exchange, in one snapshot of PET-MAD's zero-point and 300 K vibrations. The channel's edges are HSE06's at r²SCAN's lattice, with the valence edge raised as spin–orbit coupling raises r²SCAN's. The code is our DFT code, but for the channel's lattice and spin–orbit shift and the glass's ε∞, which are VASP's.", "check_against_measurements": {"summary": "This method failed its check, against internal photoemission from one group on 12 channels and photoemission from seven groups on silicon. Between channels, a change in the insulator's conduction edge over the channel's valence edge was 0.68 eV off (root mean square), where 0.5 was allowed and predicting no change gives 0.70. A change of insulator was 0.69 eV off for electrons, against 0.64, and 0.87 for holes, against 0.92. Without silica, both were about twice as far off as predicting no change. Against internal photoemission, the conduction edges of insulators other than silica lay 0.5 eV too low on silicon, on average, and 0.5 eV too high on germanium. Barriers for holes were 0.7 eV too high on average, and Al₂O₃'s and HfO₂'s on silicon 0.9 to 2.3 eV too high. Nine of the alloy channels weren't compared, SiGe among them. The channel's gap, which the barrier for electrons subtracts, is unchecked, as are the density, the permittivity and the bonds.", "properties": {}}, "caveats": ["The potential feels no long-range field, and it sets where the ions near the interface end up, and so the interface's dipole. Melting eight pairs again in r²SCAN moved their mean barriers by up to 0.7 eV, and the standard errors leave that out.", "A stack has a gap if r²SCAN gives it over 0.3 eV at its one k-point. The others are averaged in, and the mean is unsound if they are the majority.", "By our own rule, a cell is partly crystallised if its cations' strongest Bragg peak is over half a perfect crystal's. Glassy ones have 0.15 to 0.4 of it, and some lie between.", "The hybrid's gaps of these glasses can miss those of real films by about 2 eV either way. Silica's is 9.9 eV against a measured 8.9 (Afanas'ev and Stesmans, 2000)."], "this_stack": {"electron_barrier_ev": 3.574, "hole_barrier_ev": 2.921, "r2scan_gap_at_one_k_point_ev": 1.294}, "mean_of_all_stacks": {"electron_barrier_ev": 3.732, "hole_barrier_ev": 2.763, "percent_with_a_gap": 100.0}, "partly_crystallised": false, "strongest_bragg_peak_of_the_cations": 0.108, "mean_atom_of_the_channel_faces": {"bonds_to_insulator_anions": 2.312, "bonds_to_insulator_cations": 0.188, "bonds_along_the_face": 0.0, "share_with_under_four_bonds": 0.0}, "largest_force_left_ev_angstrom": 0.421, "quench_ps": 14.1, "structure_from_learned_potential": {"lattice_angstrom": [[12.219, 0.0, 0.0], [0.0, 12.219, 0.0], [0.0, 0.0, 37.499]], "sites_fractional": [["In", 0.0393, 0.0338, 0.3985], ["In", 0.2527, 0.2743, 0.3995], ["In", 0.9973, 0.5413, 0.4035], ["In", 0.2335, 0.7145, 0.418], ["In", 0.4604, 0.0, 0.3988], ["In", 0.7767, 0.2973, 0.3984], ["In", 0.4167, 0.4913, 0.4273], ["In", 0.7579, 0.7765, 0.4137], ["As", 0.1169, 0.3984, 0.3655], ["As", 0.3654, 0.1392, 0.3589], ["As", 0.1384, 0.8683, 0.3692], ["As", 0.3722, 0.6224, 0.3713], ["As", 0.6108, 0.3963, 0.3706], ["As", 0.8783, 0.1336, 0.3669], ["As", 0.6246, 0.8864, 0.3698], ["As", 0.858, 0.6482, 0.3647], ["In", 0.0049, 0.2573, 0.3251], ["In", 0.2459, 0.9954, 0.3241], ["In", 0.003, 0.756, 0.3265], ["In", 0.2555, 0.5067, 0.3253], ["In", 0.514, 0.2615, 0.3255], ["In", 0.7511, 0.0016, 0.3261], ["In", 0.5035, 0.7498, 0.3285], ["In", 0.7451, 0.5013, 0.3267], ["As", 0.125, 0.125, 0.2851], ["As", 0.375, 0.375, 0.2851], ["As", 0.125, 0.625, 0.2851], ["As", 0.375, 0.875, 0.2851], ["As", 0.625, 0.125, 0.2851], ["As", 0.875, 0.375, 0.2851], ["As", 0.625, 0.625, 0.2851], ["As", 0.875, 0.875, 0.2851], ["In", 0.0, 0.0, 0.2444], ["In", 0.25, 0.25, 0.2444], ["In", 0.0, 0.5, 0.2444], ["In", 0.25, 0.75, 0.2444], ["In", 0.5, 0.0, 0.2444], ["In", 0.75, 0.25, 0.2444], ["In", 0.5, 0.5, 0.2444], ["In", 0.75, 0.75, 0.2444], ["As", 0.125, 0.375, 0.2037], ["As", 0.375, 0.125, 0.2037], ["As", 0.125, 0.875, 0.2037], ["As", 0.375, 0.625, 0.2037], ["As", 0.625, 0.375, 0.2037], ["As", 0.875, 0.125, 0.2037], ["As", 0.625, 0.875, 0.2037], ["As", 0.875, 0.625, 0.2037], ["In", 0.0, 0.25, 0.1629], ["In", 0.25, 0.0, 0.1629], ["In", 0.0, 0.75, 0.1629], ["In", 0.25, 0.5, 0.1629], ["In", 0.5, 0.25, 0.1629], ["In", 0.75, 0.0, 0.1629], ["In", 0.5, 0.75, 0.1629], ["In", 0.75, 0.5, 0.1629], ["As", 0.125, 0.125, 0.1222], ["As", 0.375, 0.375, 0.1222], ["As", 0.125, 0.625, 0.1222], ["As", 0.375, 0.875, 0.1222], ["As", 0.625, 0.125, 0.1222], ["As", 0.875, 0.375, 0.1222], ["As", 0.625, 0.625, 0.1222], ["As", 0.875, 0.875, 0.1222], ["In", 0.0039, 0.9955, 0.0826], ["In", 0.2492, 0.2508, 0.0813], ["In", 0.007, 0.4917, 0.0823], ["In", 0.2531, 0.7466, 0.0819], ["In", 0.5092, 0.9933, 0.0798], ["In", 0.7538, 0.2445, 0.0807], ["In", 0.5085, 0.4959, 0.0809], ["In", 0.7405, 0.7562, 0.0791], ["As", 0.1274, 0.3742, 0.0389], ["As", 0.3733, 0.1184, 0.0441], ["As", 0.1276, 0.8704, 0.0405], ["As", 0.3816, 0.6271, 0.0408], ["As", 0.6324, 0.3703, 0.0392], ["As", 0.8823, 0.1145, 0.0406], ["As", 0.6136, 0.8671, 0.0319], ["As", 0.8748, 0.6162, 0.045], ["In", 0.0246, 0.2198, 0.0005], ["In", 0.2455, 0.0054, 0.0006], ["In", 0.9937, 0.7442, 0.0059], ["In", 0.2718, 0.4912, 0.9998], ["In", 0.4779, 0.2626, 0.0052], ["In", 0.7789, 0.9689, 0.9992], ["In", 0.4268, 0.7538, 0.9851], ["In", 0.7742, 0.4892, 0.0003], ["O", 0.4424, 0.3385, 0.6726], ["O", 0.5301, 0.2913, 0.756], ["B", 0.7189, 0.9042, 0.7084], ["O", 0.1518, 0.1248, 0.9771], ["B", 0.5202, 0.2004, 0.9311], ["O", 0.1297, 0.9591, 0.9069], ["B", 0.9887, 0.7029, 0.7386], ["O", 0.5603, 0.1685, 0.8063], ["B", 0.0937, 0.2894, 0.7281], ["Sr", 0.7957, 0.1434, 0.6068], ["Sr", 0.4595, 0.2138, 0.6205], ["O", 0.1193, 0.4133, 0.8155], ["B", 0.4878, 0.3758, 0.9059], ["O", 0.4807, 0.0756, 0.4484], ["Sr", 0.3425, 0.4009, 0.7527], ["O", 0.5463, 0.4602, 0.8921], ["O", 0.361, 0.3365, 0.4359], ["O", 0.9071, 0.6065, 0.5569], ["B", 0.8903, 0.5984, 0.6901], ["O", 0.5362, 0.5374, 0.4648], ["B", 0.8882, 0.1151, 0.5321], ["B", 0.2134, 0.035, 0.896], ["O", 0.601, 0.9058, 0.5606], ["B", 0.461, 0.8643, 0.849], ["O", 0.8437, 0.8205, 0.4579], ["Sr", 0.3295, 0.8304, 0.5353], ["O", 0.1936, 0.1497, 0.4835], ["B", 0.947, 0.3662, 0.9465], ["O", 0.0984, 0.7785, 0.8835], ["B", 0.1848, 0.7136, 0.71], ["Sr", 0.4822, 0.6943, 0.7142], ["O", 0.951, 0.0257, 0.5237], ["O", 0.8155, 0.5057, 0.8157], ["O", 0.663, 0.8068, 0.6347], ["Sr", 0.6216, 0.6449, 0.9144], ["Sr", 0.3821, 0.2108, 0.4868], ["O", 0.0246, 0.2822, 0.9471], ["O", 0.3083, 0.0762, 0.6155], ["O", 0.2068, 0.7736, 0.5795], ["B", 0.1865, 0.9947, 0.8058], ["Sr", 0.0377, 0.8317, 0.4721], ["O", 0.7976, 0.7493, 0.9235], ["O", 0.3362, 0.8959, 0.9704], ["B", 0.4699, 0.3137, 0.5492], ["B", 0.2616, 0.5681, 0.9326], ["Sr", 0.1509, 0.6048, 0.5598], ["Sr", 0.2305, 0.2826, 0.9391], ["O", 0.9788, 0.7632, 0.5287], ["O", 0.0699, 0.6678, 0.43], ["B", 0.0604, 0.8816, 0.889], ["O", 0.9238, 0.5013, 0.7039], ["O", 0.4678, 0.7969, 0.6555], ["B", 0.5649, 0.8071, 0.6442], ["O", 0.6484, 0.3083, 0.6115], ["O", 0.2386, 0.015, 0.5583], ["Sr", 0.2638, 0.7249, 0.7882], ["Sr", 0.8133, 0.6519, 0.4958], ["O", 0.9317, 0.6971, 0.7061], ["Sr", 0.3888, 0.4949, 0.8531], ["B", 0.6193, 0.2876, 0.7317], ["Sr", 0.4943, 0.971, 0.9313], ["Sr", 0.9023, 0.1613, 0.7199], ["B", 0.5547, 0.017, 0.4684], ["O", 0.7655, 0.3072, 0.4535], ["Sr", 0.3633, 0.1732, 0.8553], ["O", 0.1445, 0.1602, 0.4212], ["O", 0.9322, 0.4284, 0.917], ["B", 0.937, 0.7161, 0.559], ["B", 0.1073, 0.4015, 0.6016], ["O", 0.8849, 0.3584, 0.6099], ["O", 0.6727, 0.6637, 0.4465], ["O", 0.2149, 0.0932, 0.8093], ["Sr", 0.0524, 0.2252, 0.809], ["O", 0.3072, 0.633, 0.9591], ["O", 0.289, 0.7288, 0.722], ["B", 0.5359, 0.9842, 0.5797], ["O", 0.8897, 0.0938, 0.7823], ["O", 0.7027, 0.2168, 0.7338], ["O", 0.9628, 0.9171, 0.8765], ["O", 0.5522, 0.6428, 0.8409], ["Sr", 0.4999, 0.548, 0.5322], ["B", 0.6094, 0.3945, 0.5926], ["O", 0.937, 0.6922, 0.7692], ["O", 0.4218, 0.9739, 0.5732], ["O", 0.288, 0.5794, 0.4534], ["O", 0.1064, 0.6092, 0.8196], ["O", 0.91, 0.2444, 0.6595], ["B", 0.1658, 0.5147, 0.813], ["O", 0.8642, 0.8306, 0.9791], ["O", 0.4243, 0.3115, 0.808], ["O", 0.317, 0.9978, 0.8919], ["O", 0.6611, 0.4904, 0.5861], ["O", 0.8167, 0.6938, 0.8432], ["O", 0.8791, 0.3699, 0.9763], ["O", 0.2676, 0.5926, 0.8972], ["O", 0.0988, 0.9265, 0.6424], ["Sr", 0.0538, 0.9285, 0.575], ["B", 0.832, 0.3988, 0.4579], ["O", 0.4673, 0.5003, 0.7093], ["Sr", 0.9064, 0.4062, 0.5493], ["Sr", 0.2617, 0.8282, 0.6365], ["Sr", 0.6658, 0.1323, 0.8617], ["O", 0.4864, 0.7202, 0.458], ["B", 0.812, 0.5999, 0.8288], ["O", 0.6873, 0.7449, 0.5389], ["B", 0.8624, 0.0801, 0.8176], ["Sr", 0.2862, 0.7969, 0.9101], ["O", 0.0951, 0.375, 0.5668], ["O", 0.7991, 0.9655, 0.7009], ["O", 0.4986, 0.3838, 0.5787], ["O", 0.1556, 0.8972, 0.8018], ["B", 0.5915, 0.7931, 0.5515], ["Sr", 0.9702, 0.4858, 0.7716], ["O", 0.1037, 0.7137, 0.7382], ["B", 0.5072, 0.2559, 0.7917], ["O", 0.6309, 0.0638, 0.4883], ["O", 0.4003, 0.862, 0.4263], ["Sr", 0.7641, 0.4069, 0.6595], ["O", 0.908, 0.1424, 0.8443], ["O", 0.0047, 0.299, 0.7521], ["O", 0.5813, 0.0609, 0.5998], ["O", 0.3743, 0.8127, 0.8416], ["O", 0.3077, 0.6143, 0.517], ["B", 0.5204, 0.6717, 0.8106], ["O", 0.8313, 0.0623, 0.9559], ["O", 0.6921, 0.5309, 0.9567], ["O", 0.3576, 0.3556, 0.9827], ["O", 0.8309, 0.61, 0.6598], ["O", 0.1529, 0.4957, 0.613], ["O", 0.7826, 0.0989, 0.5457], ["O", 0.1834, 0.1417, 0.8898], ["O", 0.0682, 0.3291, 0.6302], ["O", 0.968, 0.6946, 0.952], ["Sr", 0.7341, 0.3835, 0.9193], ["Sr", 0.6983, 0.2373, 0.508], ["B", 0.3193, 0.0295, 0.5829], ["Sr", 0.1158, 0.4876, 0.675], ["O", 0.9931, 0.1117, 0.5961], ["O", 0.8869, 0.4248, 0.4259], ["O", 0.1647, 0.3781, 0.7261], ["O", 0.5431, 0.3123, 0.9318], ["B", 0.4776, 0.83, 0.45], ["O", 0.6362, 0.8544, 0.7204], ["B", 0.8716, 0.7574, 0.9495], ["Sr", 0.9798, 0.1156, 0.9074], ["Sr", 0.7538, 0.6587, 0.6004], ["O", 0.6111, 0.3644, 0.7041], ["O", 0.775, 0.0088, 0.8252], ["B", 0.2799, 0.6457, 0.4834], ["Sr", 0.7684, 0.8723, 0.8754], ["O", 0.6904, 0.0102, 0.9148], ["O", 0.3921, 0.2383, 0.5536], ["O", 0.9148, 0.2229, 0.5247], ["O", 0.1931, 0.4856, 0.945], ["Sr", 0.6837, 0.0531, 0.7693], ["Sr", 0.9627, 0.8073, 0.6536], ["B", 0.1407, 0.1096, 0.4555], ["Sr", 0.0001, 0.7772, 0.8236], ["O", 0.8377, 0.4549, 0.4887], ["Sr", 0.1188, 0.1194, 0.6454], ["O", 0.0781, 0.0147, 0.4532], ["O", 0.154, 0.6931, 0.6761], ["Sr", 0.0492, 0.582, 0.9027], ["Sr", 0.1066, 0.1777, 0.5444], ["O", 0.2376, 0.7509, 0.4766], ["O", 0.5229, 0.3356, 0.5179], ["O", 0.5479, 0.9154, 0.8566], ["O", 0.4977, 0.7368, 0.5546], ["Sr", 0.7603, 0.9291, 0.5139], ["B", 0.7589, 0.0881, 0.9292], ["B", 0.9535, 0.305, 0.6322], ["O", 0.5125, 0.1487, 0.9631], ["O", 0.5066, 0.1499, 0.8993], ["B", 0.5687, 0.6414, 0.4557], ["O", 0.5496, 0.8997, 0.4678], ["O", 0.9225, 0.7724, 0.5905], ["O", 0.7711, 0.1885, 0.9128], ["O", 0.3853, 0.3448, 0.8948], ["O", 0.4929, 0.7714, 0.935], ["B", 0.4995, 0.4035, 0.6939], ["O", 0.1007, 0.1965, 0.7083], ["O", 0.4815, 0.6945, 0.7802], ["O", 0.274, 0.5286, 0.8004]]}, "structure_after_r2scan": {"lattice_angstrom": [[12.219, 0.0, 0.0], [0.0, 12.219, 0.0], [0.0, 0.0, 37.499]], "sites_fractional": [["In", 0.036, 0.0295, 0.3991], ["In", 0.2495, 0.2711, 0.4001], ["In", 0.0002, 0.5418, 0.4032], ["In", 0.2417, 0.716, 0.4188], ["In", 0.4613, 0.0016, 0.4006], ["In", 0.7811, 0.3, 0.3984], ["In", 0.4127, 0.4864, 0.428], ["In", 0.7556, 0.7767, 0.4148], ["As", 0.1166, 0.3964, 0.3655], ["As", 0.3669, 0.1396, 0.3598], ["As", 0.1393, 0.8671, 0.3696], ["As", 0.3731, 0.6181, 0.3714], ["As", 0.6125, 0.397, 0.3712], ["As", 0.877, 0.1323, 0.3673], ["As", 0.6231, 0.886, 0.3705], ["As", 0.8579, 0.6489, 0.3653], ["In", 0.0038, 0.2551, 0.3253], ["In", 0.2464, 0.9959, 0.3248], ["In", 0.0032, 0.7558, 0.3269], ["In", 0.2552, 0.5058, 0.3254], ["In", 0.5151, 0.2625, 0.3261], ["In", 0.75, 0.001, 0.3262], ["In", 0.5021, 0.7478, 0.3291], ["In", 0.7461, 0.5021, 0.3271], ["As", 0.125, 0.125, 0.2851], ["As", 0.375, 0.375, 0.2851], ["As", 0.125, 0.625, 0.2851], ["As", 0.375, 0.875, 0.2851], ["As", 0.625, 0.125, 0.2851], ["As", 0.875, 0.375, 0.2851], ["As", 0.625, 0.625, 0.2851], ["As", 0.875, 0.875, 0.2851], ["In", 0.0, 0.0, 0.2444], ["In", 0.25, 0.25, 0.2444], ["In", 0.0, 0.5, 0.2444], ["In", 0.25, 0.75, 0.2444], ["In", 0.5, 0.0, 0.2444], ["In", 0.75, 0.25, 0.2444], ["In", 0.5, 0.5, 0.2444], ["In", 0.75, 0.75, 0.2444], ["As", 0.125, 0.375, 0.2037], ["As", 0.375, 0.125, 0.2037], ["As", 0.125, 0.875, 0.2037], ["As", 0.375, 0.625, 0.2037], ["As", 0.625, 0.375, 0.2037], ["As", 0.875, 0.125, 0.2037], ["As", 0.625, 0.875, 0.2037], ["As", 0.875, 0.625, 0.2037], ["In", 0.0, 0.25, 0.1629], ["In", 0.25, 0.0, 0.1629], ["In", 0.0, 0.75, 0.1629], ["In", 0.25, 0.5, 0.1629], ["In", 0.5, 0.25, 0.1629], ["In", 0.75, 0.0, 0.1629], ["In", 0.5, 0.75, 0.1629], ["In", 0.75, 0.5, 0.1629], ["As", 0.125, 0.125, 0.1222], ["As", 0.375, 0.375, 0.1222], ["As", 0.125, 0.625, 0.1222], ["As", 0.375, 0.875, 0.1222], ["As", 0.625, 0.125, 0.1222], ["As", 0.875, 0.375, 0.1222], ["As", 0.625, 0.625, 0.1222], ["As", 0.875, 0.875, 0.1222], ["In", 0.0018, 0.9971, 0.082], ["In", 0.2498, 0.2494, 0.0817], ["In", 0.005, 0.4937, 0.0829], ["In", 0.2541, 0.7454, 0.0817], ["In", 0.5096, 0.9918, 0.0797], ["In", 0.7529, 0.244, 0.0804], ["In", 0.5099, 0.4943, 0.0805], ["In", 0.7398, 0.7574, 0.0793], ["As", 0.1199, 0.3676, 0.0408], ["As", 0.3752, 0.1197, 0.0439], ["As", 0.1278, 0.8714, 0.0406], ["As", 0.38, 0.6232, 0.0401], ["As", 0.629, 0.3654, 0.0379], ["As", 0.8777, 0.1137, 0.0394], ["As", 0.6078, 0.8612, 0.032], ["As", 0.8748, 0.6178, 0.0452], ["In", 0.0167, 0.2226, 0.9993], ["In", 0.2411, 0.013, 0.0016], ["In", 0.9939, 0.745, 0.006], ["In", 0.2611, 0.4829, 0.0033], ["In", 0.4725, 0.2598, 0.0017], ["In", 0.7687, 0.9681, 0.9999], ["In", 0.4004, 0.7541, 0.9845], ["In", 0.7738, 0.4875, 0.0021], ["O", 0.4316, 0.3296, 0.6789], ["O", 0.5381, 0.2633, 0.75], ["B", 0.7179, 0.8988, 0.6999], ["O", 0.1474, 0.1304, 0.9771], ["B", 0.5058, 0.1992, 0.9256], ["O", 0.1088, 0.9624, 0.9036], ["B", 0.0034, 0.6934, 0.7325], ["O", 0.569, 0.1381, 0.7993], ["B", 0.0998, 0.2857, 0.7317], ["Sr", 0.7682, 0.145, 0.6093], ["Sr", 0.4515, 0.2197, 0.6226], ["O", 0.1237, 0.4054, 0.8177], ["B", 0.4719, 0.3839, 0.9044], ["O", 0.4938, 0.0682, 0.4513], ["Sr", 0.3532, 0.3875, 0.7524], ["O", 0.527, 0.477, 0.896], ["O", 0.3578, 0.3314, 0.4372], ["O", 0.9138, 0.6063, 0.5573], ["B", 0.9115, 0.5887, 0.684], ["O", 0.5352, 0.5335, 0.465], ["B", 0.8903, 0.1176, 0.5364], ["B", 0.1938, 0.0379, 0.8924], ["O", 0.5993, 0.9001, 0.5645], ["B", 0.4536, 0.8171, 0.8555], ["O", 0.8453, 0.8141, 0.4586], ["Sr", 0.3291, 0.8198, 0.5377], ["O", 0.1948, 0.1421, 0.4834], ["B", 0.938, 0.3642, 0.9453], ["O", 0.0825, 0.7828, 0.8787], ["B", 0.206, 0.68, 0.7098], ["Sr", 0.4961, 0.6783, 0.7135], ["O", 0.9601, 0.0302, 0.5328], ["O", 0.8375, 0.4912, 0.8109], ["O", 0.6628, 0.7856, 0.6375], ["Sr", 0.6142, 0.6489, 0.9201], ["Sr", 0.3824, 0.2033, 0.4863], ["O", 0.0136, 0.2783, 0.9448], ["O", 0.3092, 0.0748, 0.618], ["O", 0.1964, 0.7606, 0.5789], ["B", 0.1862, 0.9879, 0.803], ["Sr", 0.0394, 0.8222, 0.4706], ["O", 0.7893, 0.7561, 0.9253], ["O", 0.3255, 0.9035, 0.9695], ["B", 0.4677, 0.3049, 0.5488], ["B", 0.2231, 0.5776, 0.9392], ["Sr", 0.1521, 0.5832, 0.5588], ["Sr", 0.219, 0.2864, 0.9378], ["O", 0.9592, 0.7726, 0.5276], ["O", 0.0772, 0.6671, 0.4289], ["B", 0.0426, 0.885, 0.884], ["O", 0.9449, 0.493, 0.699], ["O", 0.4635, 0.7825, 0.6539], ["B", 0.5615, 0.7896, 0.6435], ["O", 0.6445, 0.3155, 0.6149], ["O", 0.2347, 0.0102, 0.5621], ["Sr", 0.2731, 0.7092, 0.7873], ["Sr", 0.8092, 0.647, 0.4953], ["O", 0.955, 0.6887, 0.6985], ["Sr", 0.3661, 0.5407, 0.8638], ["B", 0.6278, 0.2594, 0.7262], ["Sr", 0.4799, 0.9678, 0.9261], ["Sr", 0.914, 0.1483, 0.7195], ["B", 0.5654, 0.9987, 0.4689], ["O", 0.7718, 0.3064, 0.4538], ["Sr", 0.3443, 0.1814, 0.8525], ["O", 0.1446, 0.152, 0.4212], ["O", 0.9173, 0.4258, 0.916], ["B", 0.9288, 0.7189, 0.5582], ["B", 0.1149, 0.3835, 0.5989], ["O", 0.8809, 0.3203, 0.6073], ["O", 0.6729, 0.6583, 0.4461], ["O", 0.1991, 0.0887, 0.808], ["Sr", 0.0416, 0.2228, 0.8135], ["O", 0.2621, 0.6517, 0.9642], ["O", 0.3065, 0.7019, 0.7242], ["B", 0.5313, 0.9793, 0.5821], ["O", 0.893, 0.0688, 0.7819], ["O", 0.7119, 0.1888, 0.7286], ["O", 0.9466, 0.9201, 0.8707], ["O", 0.5796, 0.6433, 0.8397], ["Sr", 0.5044, 0.5398, 0.5319], ["B", 0.6112, 0.3886, 0.5901], ["O", 0.9434, 0.6926, 0.7619], ["O", 0.4181, 0.967, 0.5755], ["O", 0.2877, 0.5762, 0.4543], ["O", 0.1141, 0.6016, 0.8145], ["O", 0.9221, 0.2197, 0.66], ["B", 0.1741, 0.5038, 0.8134], ["O", 0.86, 0.8318, 0.9813], ["O", 0.4171, 0.2624, 0.7984], ["O", 0.2964, 0.9983, 0.8885], ["O", 0.6682, 0.4736, 0.5756], ["O", 0.8536, 0.6635, 0.8475], ["O", 0.8774, 0.3689, 0.9768], ["O", 0.2221, 0.602, 0.9036], ["O", 0.0866, 0.9132, 0.6421], ["Sr", 0.0604, 0.9138, 0.5757], ["B", 0.8391, 0.3976, 0.4577], ["O", 0.4951, 0.486, 0.712], ["Sr", 0.8957, 0.401, 0.5503], ["Sr", 0.2487, 0.8007, 0.6375], ["Sr", 0.6632, 0.132, 0.857], ["O", 0.4828, 0.7104, 0.4494], ["B", 0.8409, 0.5773, 0.8287], ["O", 0.686, 0.7406, 0.5408], ["B", 0.853, 0.0642, 0.8162], ["Sr", 0.2547, 0.803, 0.9132], ["O", 0.0885, 0.3727, 0.5636], ["O", 0.8025, 0.9462, 0.6882], ["O", 0.4982, 0.3754, 0.5782], ["O", 0.1715, 0.8868, 0.7984], ["B", 0.5908, 0.7879, 0.5542], ["Sr", 0.9966, 0.4821, 0.7664], ["O", 0.1182, 0.6911, 0.7356], ["B", 0.5086, 0.2186, 0.7839], ["O", 0.649, 0.0342, 0.4882], ["O", 0.3909, 0.8626, 0.4262], ["Sr", 0.7971, 0.384, 0.6609], ["O", 0.8825, 0.1383, 0.8424], ["O", 0.0074, 0.2853, 0.7544], ["O", 0.5738, 0.0594, 0.6018], ["O", 0.3686, 0.7593, 0.8501], ["O", 0.3128, 0.609, 0.5178], ["B", 0.5416, 0.6656, 0.8094], ["O", 0.8088, 0.0563, 0.9545], ["O", 0.6883, 0.5294, 0.9591], ["O", 0.3521, 0.3566, 0.9815], ["O", 0.844, 0.5977, 0.6555], ["O", 0.1782, 0.4688, 0.6102], ["O", 0.7841, 0.0982, 0.5489], ["O", 0.1632, 0.1446, 0.8866], ["O", 0.0754, 0.3118, 0.6259], ["O", 0.9615, 0.6996, 0.9521], ["Sr", 0.7202, 0.3803, 0.9217], ["Sr", 0.6986, 0.2179, 0.5044], ["B", 0.3174, 0.0244, 0.586], ["Sr", 0.1361, 0.4512, 0.6717], ["O", 0.9834, 0.1458, 0.6028], ["O", 0.892, 0.4222, 0.4252], ["O", 0.1637, 0.3801, 0.7324], ["O", 0.5288, 0.3113, 0.9271], ["B", 0.473, 0.8219, 0.4469], ["O", 0.6376, 0.8631, 0.7176], ["B", 0.865, 0.7626, 0.951], ["Sr", 0.9593, 0.1146, 0.9061], ["Sr", 0.7517, 0.6416, 0.5984], ["O", 0.6197, 0.3367, 0.699], ["O", 0.7656, 0.9918, 0.8229], ["B", 0.2825, 0.6414, 0.4845], ["Sr", 0.7577, 0.8588, 0.8722], ["O", 0.6786, 0.0046, 0.9093], ["O", 0.3836, 0.2364, 0.5533], ["O", 0.9133, 0.2208, 0.5243], ["O", 0.1767, 0.4827, 0.9518], ["Sr", 0.6861, 0.0251, 0.7652], ["Sr", 0.924, 0.8198, 0.6512], ["B", 0.139, 0.1031, 0.4557], ["Sr", 0.005, 0.7741, 0.817], ["O", 0.8479, 0.4559, 0.4879], ["Sr", 0.1239, 0.1095, 0.649], ["O", 0.071, 0.0118, 0.4545], ["O", 0.1858, 0.6488, 0.6764], ["Sr", 0.0149, 0.5925, 0.8995], ["Sr", 0.1096, 0.1784, 0.5427], ["O", 0.2412, 0.7474, 0.4784], ["O", 0.5263, 0.3192, 0.518], ["O", 0.5345, 0.8781, 0.8614], ["O", 0.4986, 0.7287, 0.5583], ["Sr", 0.7807, 0.918, 0.5203], ["B", 0.7405, 0.0826, 0.9265], ["B", 0.962, 0.2484, 0.6229], ["O", 0.4961, 0.1475, 0.9577], ["O", 0.4946, 0.1494, 0.8936], ["B", 0.5678, 0.6351, 0.4533], ["O", 0.5474, 0.8837, 0.4662], ["O", 0.9053, 0.7768, 0.589], ["O", 0.753, 0.1858, 0.9121], ["O", 0.3707, 0.3558, 0.8915], ["O", 0.4655, 0.7635, 0.934], ["B", 0.5095, 0.3873, 0.6953], ["O", 0.1161, 0.1996, 0.7095], ["O", 0.4948, 0.6902, 0.7803], ["O", 0.2861, 0.514, 0.8047]]}, "definitions": "The barrier for holes is the channel's valence edge less the insulator's, and that for electrons is the insulator's conduction edge less the channel's. By our own rule, the glass's valence edge passes over one filled level for every 20 anions, which in oxides usually puts it 0.2 to 0.7 eV under the highest, and with nitrogen can put it further. Its conduction edge passes over up to as many empty levels that are spread over fewer than ten atoms.", "run_times": ["r²SCAN and HSE06 on the channel's crystal in our DFT code (8 atoms): 52 s on 16 vCPUs (AMD EPYC).", "melt, quench and vibrations of the glass with PET-MAD, 6 runs (117 atoms): 2,378 to 2,568 s each on 4 vCPUs (AMD EPYC).", "r²SCAN relaxation of the glass in our DFT code, 6 runs (117 atoms): 240 to 799 s each on 16 vCPUs (AMD EPYC, Intel Xeon).", "levels of the glass in our DFT code, once with HSE06 and twice with dielectric-dependent PBE0, 6 runs (117 atoms): 255 to 711 s each on 16 vCPUs (AMD EPYC, Intel Xeon).", "melt and quench of the insulator on the channel with PET-MAD, 10 runs (271 atoms): 729 to 1,954 s each on 16 vCPUs (AMD EPYC, Intel Xeon).", "r²SCAN relaxation of the stack in our DFT code, 10 runs (271 atoms): 313 to 844 s each on 16 vCPUs (AMD EPYC, Intel Xeon)."]}